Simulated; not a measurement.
{"formula": "Sc4Pt3Ga", "space_group": "R-3m", "property": "Bader charges", "method": {"name": "r²SCAN, with Bader's analysis of the density", "program": "our DFT code", "known_error": "In our tests on over 100 crystals, our DFT code's and VASP's mean charges of an element differed by 0.01 e in the median, and by about 0.3 e at most, in perchlorates, where our DFT code's match a calculation with all the electrons."}, "notes": ["Sites are numbered by element in the order of the structure's list, and are given only where an element's atoms differ by 0.05 e or more.", "A Bader charge is not an oxidation state: in a salt it's usually smaller, and in an alloy it also counts how the atoms share the space.", "Our own script averages the atoms' charges, and gives any maximum of the density on a bond between two like atoms of a non-metal or metalloid to those atoms.", "Electrons between the atoms, as in an electride, count as an atom's unless the density has a maximum there.", "The values leave out spin–orbit coupling."], "values": {"mean_charges_e": {"Sc": 1.63, "Pt": -1.91, "Ga": -0.8}, "charges_of_unlike_sites_e": {"Pt1": -1.86, "Pt2": -1.93}, "mean_basin_volumes_Å3": {"Sc": 10.5, "Pt": 27.1, "Ga": 20.7}}, "structure": {"cell": {"a": 4.662, "c": 22.96}, "sites": [["Sc", "6c", 0, 0, 0.1216], ["Sc", "6c", 0, 0, 0.3726], ["Pt", "3a", 0, 0, 0], ["Pt", "6c", 0, 0, 0.2423], ["Ga", "3b", 0, 0, 0.5]], "relaxed_in": "r²SCAN", "starting_structure": "a calculated one from the Alexandria database"}, "ground_state": {"method": "r²SCAN", "program": "our DFT code", "energy_above_hull_meV_per_atom": 28, "magnetic_order": "none"}, "run_times": {"this_property": ["Our DFT code, r²SCAN single point with Bader charges (8 atoms, 784 k-points): 24 s on 4 vCPUs (AMD EPYC)."]}}